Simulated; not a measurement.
{"film": "amorphous In–Zn oxide (In:Zn = 5:1)", "defect": "one added H", "method": "Plane-wave PAW DFT in VASP 6.6.1, with the potentials In_d, Ga_d_GW, Zn, O and H, at 450 eV, in a periodic amorphous cell of about 72 metal atoms, made self-consistent at the one k-point (¼, ¼, ¼). Each run begins with a rough one in PBEsol, which in a charged cell gives a BRMIX warning, as it starts from neutral atoms. Every run is a single point at a structure that r²SCAN relaxed in our DFT code, in a cell that a learned potential had quenched. A defect's structure is a minimum from a search about one site. It needn't be the lowest there, nor its charge the stable one. The cell has one defect for about 100 O, and a uniform background cancels any charge. Its O are matched to the perfect film's by the least movement, which also names any vacant site, and a distance from the defect is from the nearest of that site and its H. r²SCAN and LAK are meta-GGAs, and HSE06 is a screened hybrid. A quadrupole coupling, as NMR sees it, is C_Q = eQV_zz/h, where V_zz is the largest principal value in size of the electric field gradient at the nucleus, with the atoms at rest and no spin. η is that tensor's asymmetry, from 0 to 1, and near 1 the sign of C_Q means little. Q is 2.85783 for ²H, −25.58 for ¹⁷O, 772 for ¹¹⁵In, 107 for ⁷¹Ga and 122 for ⁶⁷Zn, in mb (Pyykkö, Mol. Phys. 116, 1328, 2018), the last good to 8%. The cores are frozen, so their polarisation is left out. The atoms described are any H, any hydroxyl's O, the nearest metal to any H on metal and, where electrons are trapped, the nearby metal or pair of metals whose spheres gain most s electrons in r²SCAN. Beside an H, those must also match the metals that hold the electrons in our DFT code. If that leaves no O or no metal, the most changed one is added, which is that within 4 Å whose 1s level the defect moves most, up or down. In, Ga and Zn count as bonded to O within 2.65, 2.35 and 2.5 Å, and to H within 2.45, 2.2 and 2.25, and H to O within 1.3.", "film's_making": "The film is modelled by 7 cubic, periodic and stoichiometric cells of 174 atoms, with no surface and no hydrogen of their own. A learned potential cooled each from a melt, at 30 K/ps from 1,900 to 700 K, at no pressure. Most compositions were cooled more slowly, but those like this one then tend to crystallise. 1 more of this film's cells was dropped for beginning to crystallise. r²SCAN relaxed the cells to zero pressure, though a cube keeps a shear stress of about 1 GPa, and aged them: it put a vacancy (neutral, and +2) or a proton at each O, or a hydride beside each metal atom, relaxed, undid that and relaxed again, and kept any form that was over 0.04 eV lower with no O–O or metal–metal bond. A wider search can still find lower ones. A sputtered or ALD film isn't made so, and its structure may differ.", "known_errors": "Against PySCF's r²SCAN with all electrons in 11 small molecules, the gradients at In, Ga and Zn were on average 10 to 12% too small with the usual potentials, and 2 to 4% with semicore ones, which free the next s and p shells. With either they were about 4% too small at O, and 3% too large at H. In four cells of amorphous InGaZnO₄, semicore potentials raised In's by 10%, Ga's by 9% and Zn's by 4%. No value here is corrected for that. In five defects' cells with the usual potentials, a cutoff of 600 eV or four k-points moved an element's in r²SCAN by under 1% on average. No larger cell was tried, and no second code has repeated a film.", "lab_check": "Against seven measured couplings of Zn, Ga and O in crystalline oxides and hydroxides, r²SCAN's median miss was 20%, which misses our bar of 15%, LAK's 20% and HSE06's 18%. r²SCAN's were 20 to 26% too small at three Ga, 43% at the one Zn, and up to 17% too large at three O. With semicore potentials, which we tried afterwards, its median miss was 18%. We found none at In or H, or in a film.", "series": "Quadrupole couplings: added H atoms in amorphous In–Zn oxide (In:Zn = 5:1)", "cell": {"name": "cell 7, site 101", "atoms_with_no_defect": "In60 Zn12 O102", "side_Å": 13.26, "film's_density_g/cm³": 6.63}, "charge": "−1", "hydrogen_is": "H on metal", "atoms_within_4_Å_of_the_defect_or_described_below,_by_their_numbers_in_this_cell,_xyz_in_Å": "H 174: 0.00 0.00 0.00; In 21: 0.63 -1.34 -0.92; In 32: 0.26 1.39 1.15; O 101: -1.47 2.05 0.07; O 95: -1.40 -1.08 -1.91; O 116: -0.87 0.25 2.51; In 37: -2.36 0.67 -1.15; O 157: 1.52 2.30 -0.44; O 86: 1.77 -2.11 0.82; O 154: 1.70 -0.30 -2.51; O 77: -0.66 -2.97 0.23; O 100: -2.97 -0.85 0.36; O 166: 1.85 0.54 2.62; Zn 60: -2.31 -2.39 -0.60; Zn 71: 0.68 2.83 -2.14; O 98: 3.66 0.11 -0.17; In 30: 2.97 1.23 -1.81; In 31: 3.20 -0.88 1.66; O 130: 1.58 -2.98 -1.81; In 50: -2.83 -0.25 2.60; O 135: 0.83 3.12 2.11", "about_this_form": ["This form came from a search for H on metal, which usually isn't the lowest at this charge: in r²SCAN a hydroxyl beside a metal–metal bond is often lower."], "nuclei": [{"nucleus": "²H of atom 174", "is": "an H on metal", "neighbours_(and_how_many_O_each_metal_has)": "In at 1.74 Å (5 O), In at 1.83 Å (5 O); nearest O at 2.52 and 2.60 Å", "C_Q_MHz": {"r²SCAN": 0.099, "LAK": 0.102, "HSE06": 0.101}, "η": {"r²SCAN": 0.17, "LAK": 0.17, "HSE06": 0.17}}, {"nucleus": "¹⁷O of atom 157", "is": "the most changed O within 4 Å", "neighbours_(and_how_many_O_each_metal_has)": "Zn at 1.97 Å (4 O), In at 2.23 Å (5 O), In at 2.27 Å (5 O), In at 2.33 Å (6 O)", "from_the_defect_Å": 2.8, "in_the_perfect_film": "Zn at 2.02 Å (4 O), In at 2.11 Å (5 O), In at 2.12 Å (5 O), In at 2.44 Å (6 O)", "moved_from_there_Å": 1.9, "in_the_perfect_film_in_r²SCAN": {"C_Q_MHz": -2.87, "η": 0.96}, "C_Q_MHz": {"r²SCAN": 1.53, "LAK": 1.46, "HSE06": 1.54}, "η": {"r²SCAN": 0.92, "LAK": 0.94, "HSE06": 0.93}}, {"nucleus": "¹¹⁵In of atom 21", "is": "the nearest metal to an H on metal", "neighbours": "O at 2.10, 2.18, 2.23, 2.27 and 2.37 Å; H at 1.74 Å; nearest metal Zn at 3.14 Å", "from_the_defect_Å": 1.74, "in_the_perfect_film": "O at 2.11, 2.12, 2.13, 2.17 and 2.17 Å; nearest metal Zn at 3.33 Å", "moved_from_there_Å": 0.32, "in_the_perfect_film_in_r²SCAN": {"C_Q_MHz": 189, "η": 0.74}, "C_Q_MHz": {"r²SCAN": -317, "LAK": -317, "HSE06": -327}, "η": {"r²SCAN": 0.62, "LAK": 0.62, "HSE06": 0.64}}], "other_atoms_within_4_Å": {"columns": "the atom (and its neighbours), its distance from the defect in Å, C_Q in MHz in the perfect film in r²SCAN, the same here in r²SCAN, LAK and HSE06, and η here in r²SCAN", "rows": ["In 32 (5 O and 1 H, was 5 O) 1.83 218 206 205 216 0.82", "O 101 (In3) 2.52 2.73 4.56 4.13 4.88 0.81", "O 95 (In3Zn) 2.60 1.89 -1.76 -1.61 1.94 0.99", "O 116 (In3) 2.67 4.64 5.50 4.95 5.86 0.49", "In 37 (5 O, was 6 O) 2.71 -175 133 132 141 0.89", "O 86 (In4) 2.88 3.18 1.93 1.83 2.01 0.23", "O 154 (In3Zn) 3.04 1.40 -2.42 -2.26 -2.60 0.85", "O 77 (In3Zn) 3.05 2.87 1.85 1.75 1.93 0.78", "O 100 (In3Zn) 3.11 1.29 1.18 -1.14 1.20 0.94", "O 166 (In4) 3.25 -1.08 -1.65 -1.62 -1.69 0.77", "Zn 60 (4 O) 3.38 -14.9 17.8 18.2 18.2 0.47", "Zn 71 (4 O) 3.61 20.9 30.1 30.7 30.6 0.71", "O 98 (In4) 3.67 -2.58 -2.13 -2.01 -2.24 0.74", "In 30 (5 O, was 6 O) 3.69 160 304 301 318 0.33", "In 31 (6 O) 3.72 -165 -172 -171 -182 0.75", "O 130 (In4) 3.83 2.60 2.61 2.48 2.72 0.42", "In 50 (5 O) 3.85 -173 -181 -180 -191 0.37", "O 135 (In4) 3.86 -2.18 1.48 1.36 1.56 0.20"]}, "run_times": ["r²SCAN ground state, with core levels and field gradients, in VASP, 2 runs (174 to 175 atoms): 468 to 1,272 s each on 16 vCPUs (Intel Xeon).", "LAK ground state, with core levels and field gradients, in VASP (175 atoms): 586 s on 16 vCPUs (AMD EPYC).", "HSE06 ground state, with core levels and field gradients, in VASP (175 atoms): 2,032 s on 16 vCPUs (Intel Xeon)."]}